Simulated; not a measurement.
{"formula": "YUCl6", "space_group": "R-3", "property": "orbital make-up of the electronic states", "method": {"name": "r²SCAN+U (U = 1 eV on uranium), with Löwdin's projections of the states", "program": "dft", "known_error": "We haven't tested it with a U on an f shell, and without a U another choice of orbitals often changes a share by 10 to 60% of itself, and typically moves a centre by 0.1 eV, or by 0.3 for an early metal's d and 0.7 for a metal's p."}, "notes": ["The DFT code projects the states on free atoms' orbitals, made orthogonal by Löwdin's method, and our own script averages over energy, so counts and shares are approximate.", "A shell's centre is the mean energy of the middle 80% of its filled states, over all its element's atoms, and its marks are the means around their 10% and 90% points. Its count includes its share of the bonds, so a formally empty shell has one too.", "The U lowers the filled states of the shell that it acts on and raises the empty ones, so these figures depend on its size.", "In reality the 5f states of U are much changed by spin–orbit coupling and by correlation, which are left out, so their figures are only a rough guide.", "The shares of the highest filled and the lowest empty state are means over any states that are degenerate with them. Those within 0.3 eV can differ, since a flatter band nearby can outweigh that state.", "The rest of the states lies in shells that aren't named, such as most elements' outer s, or in no orbital, as between the atoms. Most metals' empty p shells aren't projected on, so their neighbours' counts and shares take in part of that weight.", "The d shells of Y and U are wide enough to take in part of the neighbours' states, so their weight in the filled states can be too high.", "The remaining notes are on the crystal's structure and ground state.", "The ground state's moments on uranium are the spins alone, without the orbital moments that spin–orbit coupling brings. The real moments on uranium, and their order, may be quite different, or they may vanish.", "In our tests on UO₂, CeO₂ and CeF₃, the gap in r²SCAN+U was about 1 to 3 eV too narrow (against the measured gaps in Chen and Kaltsoyannis, J. Phys. Chem. C 126, 11426, 2022; Lukens et al., Chemical Science, 2023; and Itoh et al., Journal of Luminescence, 2009).", "With spin–orbit coupling a gap in r²SCAN+U is usually too narrow, so it needn't be nearer the real one than the gap without.", "r²SCAN+U can choose the wrong magnetic order, or give one to a crystal that really has none."], "caution": "The crystal's structure or ground state is in some doubt; see the notes after the results.", "structure": {"cell": {"a": 6.673, "c": 18.77}, "sites": [["Y", "3a", 0, 0, 0], ["U", "3b", 0, 0, 0.5], ["Cl", "18f", 0.0106, 0.3405, 0.7479]], "relaxed_in": "r²SCAN+U (U = 1 eV on uranium)", "starting_structure": "a calculated one from the Alexandria database"}, "values": {"filled_shells": {"Y 4d": {"electrons_per_atom": 1.5, "centre_eV": null, "lower_mark_eV": null, "upper_mark_eV": -3.7}, "U 6d": {"electrons_per_atom": 1.6, "centre_eV": null, "lower_mark_eV": null, "upper_mark_eV": -3.6}, "U 5f": {"electrons_per_atom": 3.2, "centre_eV": -0.07, "lower_mark_eV": -2.0, "upper_mark_eV": 0.0}, "Cl 3p": {"electrons_per_atom": 5.4, "centre_eV": -3.94, "lower_mark_eV": -5.1, "upper_mark_eV": -3.1}}, "shares_within_0.3_eV_of_the_valence_band_top_percent": {"U 5f": 96, "Cl 3p": 3, "Y 4d": 1}, "shares_within_0.3_eV_of_the_conduction_band_bottom_percent": {"Y 4d": 41, "U 5f": 36, "U 6d": 15, "Cl 3p": 3, "the rest": 5}, "shares_of_the_highest_filled_state_percent": {"U 5f": 95, "Cl 3p": 5}, "shares_of_the_lowest_empty_state_percent": {"Y 4d": 49, "U 6d": 38, "Cl 3p": 5, "the rest": 8}, "other_spins_edge_below_the_valence_band_top_eV": 2.96, "other_spins_edge_above_the_conduction_band_bottom_eV": 0.21, "top_and_bottom_have_opposite_spins": false}, "ground_state": {"method": "r²SCAN+U", "program": "dft", "energy_above_hull_meV_per_atom": 52, "magnetic_order": "ferromagnetic", "kind_of_order_is_decided_in_this_method": false}, "notes_on_the_results": {"notes": ["Part of Y 4d lies far down, among the s bands, which pull its lower mark down to −16.0 eV, and can pull its centre too, which comes out at −5.83 eV, so neither is given as a value.", "Part of U 6d lies far down, among the s bands, which pull its lower mark down to −16.2 eV, and can pull its centre too, which comes out at −6.59 eV, so neither is given as a value.", "Energies are from the valence-band top, and states are counted down to −12 eV, or −17 for Y 4d, U 6d and Cl 3p. A shell may have gaps between its marks, so its centre is a mean and needn't be a level. Weight in a distant band can pull a mark far out, and the centre too.", "The remaining notes are on the crystal's structure and ground state.", "The magnetic order is undecided, since the lowest states are too close to rank with confidence.", "The gap depends on the order: in r²SCAN+U and on the same k-points, another state, with opposed spins and no net moment, has a gap that is 0.10 eV wider.", "The electrons with a U may settle in several states, and this is the lowest that a search found in this cell."]}, "run_times": {"this_property": ["r²SCAN+U single point with density of states (8 atoms, 5×5×5 k-mesh, 10×10×10 k-mesh for the density of states, spin-polarised): 43 s on 16 vCPUs (Intel Xeon)."]}}